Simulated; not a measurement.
{"series": "Sb on As's site in different crystals", "what_changes": "the host, in order of its band gap", "about": "These values are gathered from the members' own records, and the series may have further members that aren't given here. A pair of members is compared in the methods that have both. The methods disagree on it if two put it in opposite orders, each by more than any stated margin, and it's otherwise too close to tell if one is within that margin. Signs are counted likewise. A percentage is null where the mean size is within the margin. Agreement between methods doesn't show that they're right.", "quantities": [{"quantity": "formation energy from the elements at 0 K, with the Fermi level in mid-gap, in eV", "methods_and_checks": ["The guest comes from its element at 0 K, and any atom that it replaces returns to its own, so no compound limits their chemical potentials. The Fermi level is in the middle of HSE06's gap, and each method has its own lowest charge there. The elements have r²SCAN's structures and magnetic orders in each method, but for weak moments and moves worth under 0.05 eV, and any change that r²SCAN found in a larger supercell is added in each. Unless it's noted otherwise, the r²SCAN and rev-vdW-DF2 values are VASP's, shifted by our DFT code's difference from it on single points in r²SCAN. The HSE06 value comes from the same code and supercells as its levels, with no dispersion forces. The rev-vdW-DF2 value comes from single points in VASP on r²SCAN's structures and spins, at each charge within 0.5 eV of the lowest in r²SCAN. HSE06's and rev-vdW-DF2's formation energies haven't been checked against measurements."], "members": [{"member": "InAs (F-43m)", "r²SCAN+rVV10": 0.48, "HSE06": 0.47, "rev-vdW-DF2": 0.56}, {"member": "As2Te3 (C2/m)", "r²SCAN+rVV10": -0.31, "HSE06": -0.34, "rev-vdW-DF2": -0.23}, {"member": "In3AlAs4 (P-43m)", "r²SCAN+rVV10": 0.6, "HSE06": 0.58, "rev-vdW-DF2": 0.66}, {"member": "As2Se3 (C2/m)", "r²SCAN+rVV10": -0.41, "HSE06": -0.4, "rev-vdW-DF2": -0.31}, {"member": "GaAs (F-43m)", "r²SCAN": 0.68, "HSE06": 0.68, "rev-vdW-DF2": 0.77}, {"member": "Ga7AlAs8 (F-43m)", "r²SCAN": 0.67, "HSE06": 0.68, "rev-vdW-DF2": 0.75}, {"member": "Ga3AlAs4 (P-43m)", "r²SCAN": 0.75, "HSE06": 0.74, "rev-vdW-DF2": 0.83}, {"member": "BAs (F-43m)", "r²SCAN": 1.31, "HSE06": 1.24, "rev-vdW-DF2": 1.35}, {"member": "GaAlAs2 (P-4m2)", "r²SCAN": 0.82, "HSE06": 0.8, "rev-vdW-DF2": 0.89}, {"member": "As2Se3 (P2_1/c)", "r²SCAN+rVV10": -0.27, "HSE06": -0.23, "rev-vdW-DF2": -0.21}, {"member": "AlAs (F-43m)", "r²SCAN": 0.98, "HSE06": 0.92, "rev-vdW-DF2": 1.03}], "agreement": {"margin": 0.1, "all methods": {"on_each_member's_sign": {"agree": 11, "disagree": 0}, "on_each_pair's_order": {"agree": 45, "disagree": 0, "too_close_to_tell": 10}}, "rev-vdW-DF2 against HSE06": {"on_each_member's_sign": {"agree": 11, "disagree": 0}, "on_each_pair's_order": {"agree": 45, "disagree": 0, "too_close_to_tell": 10}, "mean_difference": 0.0864, "mean_absolute_difference_as_percent_of_the_mean_size": 13.4, "mean_absolute_difference_in_changes_between_members_as_percent_of_their_mean_size": 4.1}, "r²SCAN against HSE06": {"on_each_member's_sign": {"agree": 6, "disagree": 0}, "on_each_pair's_order": {"agree": 11, "disagree": 0, "too_close_to_tell": 4}, "mean_difference": 0.025, "mean_absolute_difference_as_percent_of_the_mean_size": 3.4, "mean_absolute_difference_in_changes_between_members_as_percent_of_their_mean_size": 16.5}, "r²SCAN+rVV10 against HSE06": {"on_each_member's_sign": {"agree": 5, "disagree": 0}, "on_each_pair's_order": {"agree": 8, "disagree": 0, "too_close_to_tell": 2}, "mean_difference": 0.002, "mean_absolute_difference_as_percent_of_the_mean_size": 5.4, "mean_absolute_difference_in_changes_between_members_as_percent_of_their_mean_size": 6.1}}}]}